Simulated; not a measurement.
{"material": "amorphous SiO₂/largely crystalline HfO₂ with an oxide layer of 50% Pb and 50% Ti", "family": "dipole layers between amorphous silica and largely crystalline hafnia", "design": {"dopant": "Ti", "codopant": "Pb", "share": 50}, "added_cations_1e14_per_cm2": {"Pb": 3.63, "Ti": 3.63}, "method": "Learned potentials made this structure. NEP89 quenched the two films, and PET-MAD relaxed them, and then, with every mass set to 25 u, melted the middle of the stack at 5000 K, held it at 3200 K for 4.5 ps, cooled it to 1400 K in 9 ps and then to 100 K, and relaxed it. r²SCAN at 500 eV (PAW, Γ point, dipole correction) then relaxed it for up to 12 steps, towards 0.12 eV/Å. Atoms tagged 0 stayed where the potentials put them, and those tagged 2 moved as one body. The undoped stacks' and crystalline oxides' values were calculated beforehand in the DFT code, with the same PAW files. A threshold shift is the vacuum step of a blank, which is the same stack with a layer of HfO₂, less this stack's.", "check_against_measurements": "This method missed its check: for six elements, differences between mean shifts were 0.32 V off, where 0.25 was allowed and predicting no change gives 0.44. That supports a large change's direction, and not its size. The other quantities are unchecked. No measured shift was compared for Pb. Measured with Ti alone, in other stacks: about +0.25 V for 1 nm of its oxide (Maeng et al., Applied Physics Letters 96, 082905, 2010).", "limits": "There is no silicon channel, gate metal or fixed charge, and the layer was put at the interface by hand. The potentials have no explicit long-range electrostatics. PET-MAD's energies favour large dipoles more than r²SCAN's do, so it probably exaggerates differences between layers. The slab's free faces can set its gap. The melt's height is fixed by an assumed volume for each oxide, which the added thickness mostly repeats.", "note": "This is one small glass. Its step scatters from glass to glass by 0.6 to 1.2 V, depending on the layer, so only the mean of many is a prediction. A state's shares are as the DFT code divides it among the atoms, and another division would give other shares.", "zero_of_the_shifts": "The blank only adds HfO₂ to HfO₂, which should shift nothing, yet its vacuum step lies 0.26 ± 0.05 V from that of the stack with no layer, for an unknown cause. So the zero of these shifts is unsure by about that much, and those from the blank were mostly more negative than the measured ones.", "threshold_shift_of_all_cells_V": {"mean": -0.456, "standard_error": 0.061, "cells": 127, "mean_from_the_stack_with_no_layer": -0.196}, "r2SCAN": {"vacuum_step_hafnia_less_silica_eV": -1.142, "slab_gap_eV": 3.635, "highest_filled_state_shares": {"O": 0.96, "Si": 0.0, "Hf": 0.04, "Ti": 0.0, "Pb": 0.0}, "lowest_empty_state_shares": {"O": 0.31, "Si": 0.02, "Hf": 0.04, "Ti": 0.37, "Pb": 0.26}, "threshold_shift_V": -0.533, "largest_force_left_eV_per_angstrom": 0.181, "dopants": {"Pb": {"effective_coordination_number": 2.83, "oxygen_bond_angstrom": 2.292, "share_of_its_oxygens_on_Si": 0.7, "share_of_its_oxygens_on_Hf": 0.4}, "Ti": {"effective_coordination_number": 4.03, "oxygen_bond_angstrom": 1.848, "share_of_its_oxygens_on_Si": 0.13, "share_of_its_oxygens_on_Hf": 0.67}}, "Si_O_Si_bridges": 42, "oxygens_on_one_Si": 12, "O_O_bonds": 0}, "structure_from_the_learned_potentials": {"cell_angstrom": [10.5, 10.5, 30.0], "elements": "O O O Si O O O Si Si Si O O O O Si O O O O O O O O O O Si Si O O O Si Si O Si O O Si O O O Si Si Si O Si O O Si O O O O O O O O Si O Si O O Si Si O Si O Si Si O Si O O O Hf O O Hf O O Hf O O O Hf O O Hf Hf Hf O O Hf Hf O O O Hf Hf O O O O O O O Hf O Hf Hf Hf O O O O O O O Hf O O Hf O O Hf O Hf O O O Hf Hf O Hf O O O O O O O O Hf Hf O Ti O Ti O Ti Pb Pb O O O O Pb O Ti O O O O O Pb", "tags": "10011101101011011000001010011010111000100000101001110010001011000011011122122111111212222111221121222212211112121222111122112111111121211222212111111111111111111111", "positions_angstrom": [[1.04, 10.214, 15.533], [8.244, 7.063, 5.49], [1.873, 1.411, 7.309], [2.646, 6.571, 11.984], [1.748, 5.243, 12.431], [2.652, 6.27, 10.387], [1.326, 9.439, 7.578], [5.587, 6.865, 12.943], [10.199, 2.857, 9.885], [7.905, 9.722, 8.785], [7.978, 0.66, 15.419], [9.821, 8.393, 6.768], [4.077, 8.295, 18.75], [4.055, 6.331, 12.692], [4.308, 3.884, 6.698], [3.434, 0.394, 11.55], [5.469, 1.953, 11.442], [9.495, 9.501, 9.115], [7.973, 9.884, 5.575], [5.726, 4.216, 5.975], [7.394, 2.097, 5.842], [3.8, 10.243, 7.803], [1.075, 2.62, 12.758], [7.485, 3.846, 7.892], [7.439, 5.895, 9.686], [7.238, 3.66, 6.279], [0.405, 1.994, 7.058], [1.066, 3.608, 10.338], [7.295, 2.397, 13.394], [1.698, 5.361, 8.045], [6.947, 9.203, 11.705], [2.68, 9.256, 8.426], [3.282, 3.15, 11.466], [2.24, 9.745, 11.482], [6.603, 10.465, 12.664], [7.784, 0.582, 7.905], [1.443, 4.853, 6.515], [3.001, 4.612, 6.004], [2.296, 8.205, 12.154], [8.394, 4.509, 5.5], [8.338, 4.94, 8.75], [3.43, 1.327, 7.699], [1.965, 6.646, 8.984], [0.536, 7.417, 9.041], [5.029, 7.355, 15.958], [4.382, 4.26, 8.302], [9.166, 4.088, 9.85], [0.031, 8.687, 8.171], [7.431, 8.528, 7.747], [2.154, 9.56, 9.911], [5.674, 8.182, 11.958], [8.289, 8.443, 12.149], [0.649, 3.451, 6.422], [0.347, 5.81, 5.711], [4.982, 1.514, 14.17], [4.195, 2.248, 6.611], [9.213, 5.822, 6.026], [9.158, 5.789, 7.653], [6.057, 1.468, 12.922], [9.852, 1.128, 6.178], [7.02, 9.702, 10.136], [1.789, 3.713, 11.794], [8.248, 0.815, 6.351], [3.086, 7.684, 8.366], [8.273, 8.459, 6.332], [10.147, 2.132, 8.454], [0.094, 1.355, 12.392], [3.965, 1.801, 10.819], [3.798, 1.894, 9.171], [8.054, 2.241, 14.847], [0.975, 10.457, 12.177], [5.768, 7.172, 14.519], [9.189, 1.073, 22.234], [5.266, 9.909, 22.935], [5.197, 3.556, 17.872], [3.992, 2.767, 24.132], [5.465, 6.23, 22.622], [2.206, 9.674, 20.839], [6.6, 5.278, 19.184], [1.364, 4.448, 19.943], [6.906, 2.96, 15.911], [5.558, 2.628, 20.491], [0.951, 7.916, 19.195], [2.885, 7.792, 23.879], [7.885, 0.979, 19.217], [1.097, 4.443, 22.439], [5.359, 2.696, 22.592], [7.819, 1.03, 23.77], [0.428, 6.439, 22.422], [8.803, 4.91, 16.954], [6.413, 9.425, 18.461], [6.114, 0.645, 20.094], [2.645, 4.446, 23.742], [3.446, 9.747, 24.327], [8.922, 3.896, 21.946], [7.253, 6.72, 21.606], [0.027, 2.641, 22.699], [2.444, 1.071, 20.336], [6.064, 8.178, 23.424], [6.914, 6.017, 24.12], [3.851, 4.35, 22.097], [6.379, 4.415, 22.215], [1.03, 5.276, 16.096], [8.779, 9.551, 23.733], [1.191, 8.387, 22.969], [7.27, 4.038, 17.727], [1.368, 0.942, 18.672], [4.51, 9.985, 17.697], [8.265, 5.265, 20.475], [8.04, 7.651, 23.294], [9.164, 9.102, 17.628], [9.188, 2.7, 24.252], [9.541, 7.967, 21.762], [1.514, 2.776, 24.304], [1.615, 6.201, 24.183], [1.169, 0.784, 22.764], [8.375, 3.448, 19.288], [6.163, 7.438, 19.21], [9.856, 1.734, 10.989], [10.189, 5.586, 20.485], [10.276, 9.88, 22.171], [3.919, 7.82, 22.221], [4.166, 0.595, 19.382], [4.879, 2.36, 16.131], [6.203, 0.087, 24.51], [4.57, 4.299, 19.724], [5.863, 9.388, 20.983], [0.634, 2.443, 20.721], [2.856, 5.086, 18.529], [2.816, 7.882, 20.26], [9.798, 1.838, 19.273], [3.356, 0.848, 16.53], [7.951, 4.343, 23.618], [4.779, 6.332, 20.377], [6.482, 0.968, 22.206], [2.015, 6.215, 20.988], [9.564, 0.982, 13.516], [6.713, 2.782, 24.1], [9.344, 6.076, 23.63], [3.869, 0.97, 22.256], [4.07, 6.058, 24.141], [7.886, 0.086, 17.386], [2.744, 1.166, 23.903], [2.947, 3.095, 20.072], [2.761, 5.118, 16.621], [5.896, 0.926, 17.25], [1.115, 1.037, 16.79], [8.254, 7.231, 19.349], [10.335, 3.969, 16.478], [5.28, 5.013, 10.089], [3.181, 10.196, 14.537], [6.632, 5.753, 12.49], [9.666, 1.299, 17.354], [5.958, 6.961, 17.217], [3.608, 3.826, 15.734], [8.624, 6.229, 11.777], [9.34, 3.163, 15.07], [9.764, 8.435, 19.255], [3.609, 6.587, 15.998], [1.194, 2.597, 16.092], [9.94, 10.138, 20.176], [0.304, 3.626, 18.403], [4.62, 8.95, 15.95], [9.532, 9.536, 14.475]]}, "structure_after_r2SCAN": {"cell_angstrom": [10.5, 10.5, 30.0], "elements": "O O O Si O O O Si Si Si O O O O Si O O O O O O O O O O Si Si O O O Si Si O Si O O Si O O O Si Si Si O Si O O Si O O O O O O O O Si O Si O O Si Si O Si O Si Si O Si O O O Hf O O Hf O O Hf O O O Hf O O Hf Hf Hf O O Hf Hf O O O Hf Hf O O O O O O O Hf O Hf Hf Hf O O O O O O O Hf O O Hf O O Hf O Hf O O O Hf Hf O Hf O O O O O O O O Hf Hf O Ti O Ti O Ti Pb Pb O O O O Pb O Ti O O O O O Pb", "tags": "10011101101011011000001010011010111000100000101001110010001011000011011122122111111212222111221121222212211112121222111122112111111121211222212111111111111111111111", "positions_angstrom": [[1.105, 10.551, 15.463], [8.244, 7.063, 5.49], [1.873, 1.411, 7.309], [2.664, 6.563, 11.963], [1.786, 5.235, 12.45], [2.633, 6.243, 10.377], [1.326, 9.439, 7.578], [5.607, 7.004, 12.819], [10.182, 2.844, 9.901], [7.905, 9.722, 8.785], [7.708, 1.317, 15.361], [9.821, 8.393, 6.768], [4.087, 8.717, 18.557], [4.123, 6.349, 12.568], [4.308, 3.884, 6.698], [3.476, 0.39, 11.528], [5.489, 2.037, 11.332], [9.495, 9.501, 9.115], [7.973, 9.884, 5.575], [5.726, 4.216, 5.975], [7.394, 2.097, 5.842], [3.8, 10.243, 7.803], [1.07, 2.598, 12.771], [7.485, 3.846, 7.892], [7.438, 5.915, 9.655], [7.238, 3.66, 6.279], [0.405, 1.994, 7.058], [1.045, 3.605, 10.362], [7.3, 2.73, 13.179], [1.698, 5.361, 8.045], [6.953, 9.354, 11.715], [2.68, 9.256, 8.426], [3.263, 3.126, 11.476], [2.268, 9.74, 11.48], [6.647, 10.656, 12.641], [7.784, 0.582, 7.905], [1.443, 4.853, 6.515], [3.001, 4.612, 6.004], [2.318, 8.197, 12.139], [8.394, 4.509, 5.5], [8.338, 4.94, 8.75], [3.43, 1.327, 7.699], [1.965, 6.646, 8.984], [0.536, 7.417, 9.041], [5.067, 7.672, 15.796], [4.382, 4.26, 8.302], [9.146, 4.075, 9.852], [0.031, 8.687, 8.171], [7.431, 8.528, 7.747], [2.16, 9.573, 9.909], [5.644, 8.366, 11.908], [8.268, 8.561, 12.162], [0.649, 3.451, 6.422], [0.347, 5.81, 5.711], [5.031, 1.822, 14.065], [4.195, 2.248, 6.611], [9.213, 5.822, 6.026], [9.158, 5.789, 7.653], [6.114, 1.675, 12.836], [9.852, 1.128, 6.178], [7.025, 9.782, 10.126], [1.778, 3.699, 11.814], [8.248, 0.815, 6.351], [3.086, 7.684, 8.366], [8.273, 8.459, 6.332], [10.147, 2.132, 8.454], [0.077, 1.327, 12.422], [3.966, 1.805, 10.803], [3.798, 1.894, 9.171], [7.885, 2.82, 14.716], [1.008, 10.462, 12.164], [5.772, 7.364, 14.376], [8.953, 1.489, 21.984], [5.03, 10.325, 22.685], [5.107, 4.191, 17.607], [3.756, 3.183, 23.882], [5.229, 6.646, 22.372], [2.066, 10.066, 20.524], [6.365, 5.845, 19.094], [1.267, 4.932, 19.757], [6.76, 3.712, 15.632], [5.404, 3.063, 20.232], [0.878, 8.255, 18.81], [2.649, 8.208, 23.628], [7.857, 1.538, 19.082], [0.861, 4.859, 22.189], [5.123, 3.113, 22.342], [7.583, 1.446, 23.52], [0.192, 6.855, 22.172], [8.783, 5.55, 16.525], [6.404, 9.869, 18.234], [6.022, 1.16, 19.816], [2.409, 4.862, 23.491], [3.21, 10.163, 24.077], [8.669, 4.301, 21.665], [6.963, 7.235, 21.274], [-0.209, 3.057, 22.449], [2.307, 1.484, 20.068], [5.829, 8.594, 23.174], [6.678, 6.433, 23.869], [3.616, 4.766, 21.846], [6.144, 4.831, 21.965], [1.021, 5.77, 15.773], [8.543, 9.967, 23.482], [0.955, 8.803, 22.719], [6.979, 5.19, 17.232], [1.262, 1.426, 18.408], [4.504, 10.41, 17.506], [8.092, 5.713, 20.208], [7.804, 8.067, 23.043], [9.111, 9.6, 17.196], [8.952, 3.116, 24.002], [9.29, 8.334, 21.614], [1.278, 3.192, 24.054], [1.38, 6.617, 23.933], [0.933, 1.2, 22.514], [8.145, 4.201, 18.772], [6.078, 8.052, 19.362], [9.846, 1.724, 11.013], [10.026, 5.986, 20.241], [10.041, 10.296, 21.92], [3.683, 8.236, 21.97], [4.045, 0.956, 19.205], [4.852, 2.832, 15.988], [5.967, 0.503, 24.26], [4.448, 4.779, 19.479], [5.799, 9.77, 20.703], [0.388, 2.927, 20.44], [2.74, 5.577, 18.337], [2.669, 8.271, 19.967], [9.555, 2.714, 18.923], [3.417, 1.262, 16.32], [7.715, 4.759, 23.367], [4.527, 6.796, 20.21], [6.246, 1.384, 21.955], [1.825, 6.665, 20.791], [9.587, 0.937, 13.57], [6.477, 3.198, 23.85], [9.108, 6.492, 23.379], [3.633, 1.386, 22.006], [3.834, 6.474, 23.891], [7.826, 0.645, 17.216], [2.509, 1.582, 23.653], [2.797, 3.511, 19.789], [2.703, 5.523, 16.419], [5.828, 1.526, 17.339], [0.953, 1.505, 16.597], [8.166, 7.66, 19.07], [10.258, 4.522, 16.167], [5.372, 4.838, 10.124], [3.234, 10.56, 14.415], [6.684, 5.921, 12.387], [9.564, 1.852, 17.126], [6.055, 7.12, 16.961], [3.53, 4.215, 15.517], [8.671, 6.394, 11.695], [9.27, 3.61, 14.802], [9.687, 8.825, 18.83], [3.598, 6.996, 15.86], [1.141, 3.08, 15.933], [9.762, 10.293, 19.927], [0.187, 4.252, 18.108], [4.797, 9.289, 15.82], [9.747, 9.532, 14.635]]}, "run_times": ["melt and quench of 2 cells with the learned potential PET-MAD, 64 runs (164 atoms): 3,334 to 6,077 s each on 4 vCPUs (AMD EPYC).", "r²SCAN relaxation, 127 runs (164 atoms): 115 to 1,108 s each on 16 vCPUs (AMD EPYC, Intel Xeon).", "HSE06 single point, 4 runs (164 atoms): 477 to 693 s each on 16 vCPUs (AMD EPYC)."]}